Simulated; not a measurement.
{"formula": "Ni", "space_group": "Fm-3m", "property": "relaxed structure and ground state", "method": {"name": "r²SCAN+D3", "program": "dft", "in_general": "The crystal is relaxed with density functional theory in a plane-wave PAW code, using r²SCAN+D3, with spin. That is r²SCAN, a meta-GGA functional, with the D3(BJ) correction for dispersion forces. DFT starts from a learned potential's guess (PET-MAD or PET-OMat) where that lies near the starting structure, and from the starting structure too where the guess goes far. A few collinear magnetic orders are tried wherever a moment survives, and the relaxation keeps the starting symmetry unless such an order lowers it. All this is at 0 K, for perfectly ordered crystals, without zero-point energy, spin–orbit coupling or a Hubbard U. D3 adds an attraction between pairs of atoms, whose strength goes by their elements and their numbers of neighbours. It is used with Becke–Johnson damping and without its three-body term. D4 has one, but its pair terms differ too, since they depend on charges and have other fitted numbers. In the binding between layers, chains or molecules, that difference outweighed the triples in about half of 38 crystals that we compared. For some elements the pairs' strength can change abruptly with the number of neighbours, which put steps of up to 75 meV per atom in the energies of their measured crystals as we scaled the cells. Such steps turned up with Cr, Mn, Fe, Co, Ni, Ge, Mo, Tc, Ru, Pd, In, Sn, W, Re, Tl and Pb, though seldom with some of them.", "caveats": ["In our tests, without D3, r²SCAN made most magnetic metals' net moments too large, a few by over half. A weak moment can be several times too large, and even a large one may not be real."]}, "notes": ["In our tests, without D3, r²SCAN made most magnetic metals' net moments too large, a few by over half. A weak moment can be several times too large, and even a large one may not be real.", "The dispersion term of r²SCAN+D3 can change abruptly with an atom's number of neighbours. As we scaled measured crystals' cells, this put steps of up to 15 meV per atom in the energies of some with Ni. We didn't check this crystal or its elements' references for such a step. One could make its cell and energy wrong."], "values": {"volume_Å3_per_atom": 10.36, "density_g_per_cm3": 9.41, "formation_energy_eV_per_atom": 0.0, "band_gap_eV": 0.0, "magnetic_order": "ferromagnetic", "net_spin_moment_μB_per_formula_unit": 0.74, "largest_atomic_spin_moment_μB": 0.8}, "structure": {"cell": {"a": 3.46}, "sites": [["Ni", "4a", 0, 0, 0]], "relaxed_in": "r²SCAN+D3", "starting_structure": "a measured one from the Crystallography Open Database", "before_relaxation": {"space_group": "Fm-3m", "cell": {"a": 3.524}, "sites": [["Ni", "4a", 0, 0, 0]]}}, "measured": ["Measured at 293 K: a = 3.524 Å (Suh et al., Journal of Materials Science, 1988; COD 9013024). The relaxed volume is 5.3% smaller."], "notes_on_the_results": {"notes": ["Relaxed Ni: space group Fm-3m, 1 atom in the primitive cell, 10.36 Å³ per atom, 9.41 g/cm³", "Neighbours: Ni has 12 Ni at 2.45 Å [cuboctahedron].", "Formation energy: 0.000 eV per atom, from ferromagnetic fcc Ni (space group Fm-3m).", "Magnetism: ferromagnetic, with a net moment of 0.74 μB per formula unit (μ₀M = 0.830 T). The moments within atomic spheres, whose radii are about 0.4 of each atom's shortest bond and so grow with it, are Ni 0.80 μB.", "This is the lowest state found from seven collinear starts. On the structure relaxed from parallel spins, rougher runs with fewer k-points give the states these energies in meV per Ni, by the share of Ni–Ni pairs that are opposed: parallel, 0; 1/4 at 2.45 Å and half at 3.46 Å, +68; 1/3 at 2.45 Å and 1/3 at 3.46 Å (0.6 μB on Ni), +90; half at 2.45 Å and all at 3.46 Å (0.5 μB on Ni), +94. With each relaxed and with the full k-points, the best other state of short period lies 92 meV per Ni higher. An order that turns over less often, as with two layers up and two down, or unevenly, as with one spin in four, lies closer to parallel spins, at +68 meV per Ni in the rougher runs, but isn't counted as the best other state. The list leaves out further states, from +109 up.", "Band gap (r²SCAN+D3): none, so it is a metal. The density of states at the Fermi level, averaged over about 0.1 eV, is 1.16 per eV per atom. Its spin polarisation is 76%, in favour of the minority spin."]}, "run_times": {"this_calculation": ["r²SCAN+D3 single point, 11 runs: from 1 s (1 atom, 9×9×9 k-mesh, spin-polarised) to 12 s (4 atoms, 1,728 k-points, spin-polarised, light settings) on 4 vCPUs, summing to 52 s.", "r²SCAN+D3 relaxation, 3 runs (spin-polarised): from 12 s (1 atom, 27×27×27 k-mesh, 4 steps) to 21 s (2 atoms, 4,000 k-points, 5 steps) on 4 vCPUs (AMD EPYC), summing to 46 s.", "r²SCAN+D3 relaxation (2 atoms, 10,976 k-points, spin-polarised, 5 steps): 15 s on 16 vCPUs (AMD EPYC).", "r²SCAN+D3 single point with band energies (1 atom, 27×27×27 k-mesh, bands at 572 k-points, spin-polarised): 8 s on 4 vCPUs (AMD EPYC).", "s-dftd3, D3 dispersion energies at several volumes (1 atom): 1 s on 4 vCPUs (AMD EPYC).", "Together these used 11 vCPU-minutes."]}}